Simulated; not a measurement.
{"formula": "CsCm(SeO4)2", "space_group": "P-3", "property": "refractive index and optical absorption", "method": {"name": "r²SCAN by independent particles, moved to HSE06's gap, without excitons, local fields, phonons or spin–orbit coupling", "program": "dft", "known_error": "We have no test on magnets, and in our tests on 54 other crystals with direct gaps over 1.2 eV, it missed the refractive index measured below the gap by 3% on average."}, "notes": ["In a magnet one shift for all transitions is crude, and those within an ion's own shell, which colour many such crystals, are missing. If p, d or f levels of Cm form a band edge, spin–orbit coupling mixes them, which can brighten a weak or forbidden transition, though not one that parity forbids, and can shrink the spread between polarisations. r²SCAN misplaces the f levels of Cm, so the transitions from or to them are unreliable.", "Spin–orbit coupling, which is left out, narrows the band gap by an estimated 0.53 eV, and may move the onsets by as much.", "The onsets share the error of HSE06's gap. We have no test on such magnets, and in our tests on four magnetic dioxides of actinides HSE06 missed the measured gap by 0.3 eV on average.", "The remaining notes are on the crystal's structure and ground state.", "Nearly all the compounds of Cm from which the hull is built are copies of like elements' compounds, so a missing competing phase is likelier than usual.", "The gap in r²SCAN is typically 20 to 30% too narrow, by our tests.", "With spin–orbit coupling a gap in r²SCAN is usually too narrow, so it needn't be nearer the real one than the gap without.", "r²SCAN can choose the wrong magnetic order, or give one to a crystal that really has none."], "caution": "The crystal's structure or ground state is in some doubt; see the notes after the results.", "structure": {"cell": {"a": 5.518, "c": 9.03}, "sites": [["Cs", "1a", 0, 0, 0], ["Cm", "1b", 0, 0, 0.5], ["Se", "2d", "1/3", "2/3", 0.2752], ["O", "2d", "1/3", "2/3", 0.0962], ["O", "6g", 0.0809, 0.365, 0.3401]], "relaxed_in": "r²SCAN", "starting_structure": "a guess, made by putting other elements into another crystal's structure, with its cell estimated from like compounds, by learned potentials and a fit to DFT's volumes"}, "values": {"refractive_index_at_long_wavelengths": 1.63, "electronic_permittivity": 2.67, "refractive_index_at_589_nm": 1.65, "refractive_index_at_589_nm_by_polarisation": {"across c": 1.64, "along c": 1.67}, "birefringence_at_long_wavelengths": 0.023, "birefringence_at_589_nm": 0.023, "abbe_number": 53, "onset_of_direct_absorption_at_1_per_μm_eV": 5.76, "onset_above_band_gap_eV": 0.19, "onset_of_direct_absorption_at_10_per_μm_eV": 6.45, "direct_absorption_at_589_nm_per_μm": 0, "efficiency_of_an_ideal_solar_cell_0.5_μm_thick_by_direct_absorption_percent": 0.0}, "ground_state": {"method": "r²SCAN", "program": "dft", "energy_above_hull_meV_per_atom": 0, "magnetic_order": "antiferromagnetic", "kind_of_order_is_decided_in_this_method": false}, "notes_on_the_results": {"notes": ["Every transition is moved up by 1.60 eV, which makes the least direct gap 5.62 eV, as in HSE06. The band gap in HSE06 is 5.57 eV, and without phonons nothing is absorbed between the two.", "The transition across r²SCAN's least direct gap is weak: its Kane energy 2|p|²/m is 0.27 eV, as a mean over polarisations (0.40 across c and 0.03 along c). The first transition at that point whose mean Kane energy is 1 eV or more lies 1.91 eV higher.", "Some polarisation reaches 1 per μm at 5.67 eV, and at 5.81 eV all of them do, a spread of 0.14 eV. By axis, it is first reached at 5.75 eV across c and 5.79 eV along c.", "Up to 13 eV, the mean ε₂, smoothed by 0.1 eV, has peaks of 0.57 at 6.5 eV, 3.5 at 8.5 eV and 2.7 at 11.4 eV.", "The remaining notes are on the crystal's structure and ground state.", "The magnetic order is undecided, since the lowest states are too close to rank with confidence.", "The gap depends on the order: in r²SCAN and on the same k-points, another state, with a net moment of 7.0 μB per formula unit, has a gap that is 0.13 eV narrower."]}, "run_times": {"this_property": ["HSE06 single point with band energies (24 atoms, 12 k-points, bands at 4 k-points, spin-polarised): 8.6 min on 16 vCPUs (Intel Xeon).", "r²SCAN single point with independent-particle optics, 2 runs (24 atoms, 96 k-points, spin-polarised): 74 s (1 k-point for the optics, 73 empty bands) and 98 min (116 empty bands, k·p interpolation between the k-points) on 16 vCPUs.", "Together these used 29 vCPU-hours."]}}